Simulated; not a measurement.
{"step": "Nb(CH3)3Cl2* → Nb(CH3)3Cl* + Cl*", "covered_by": "Nb*, 26 in the cell, or 16.9 a nm²", "face": "NbSi₂(10-12)", "about": "Part of a network of reactions for the thermal atomic layer deposition of NbSi2 on itself. The slab was cut from the crystal at rev-vdW-DF2's lattice (a = 4.810, c = 6.607 Å), and is 7.6 Å thick, with its lowest 52% of atoms held and Si outermost. In rev-vdW-DF2 it had the lowest surface energy, by only 1 to 3%, of 24 endings of 6 low-index faces that aren't polar, each in its smallest cell, at chemical potentials midway between those of the film's equilibria with its two neighbouring solids. In rev-vdW-DF2's tests of this slab with Cl, CO and an adatom, a finer k-mesh than the energies' moved an energy of adsorption by up to 0.006 eV (0.5%), a wider cell (where the site was the same) by 0.01 eV (1.0%), and more held layers by 0.03 eV (2.5%), where the percentages are of those energies' mean size.", "method": "Plane-wave PAW DFT in our DFT code. rev-vdW-DF2 made the structures and vibrations, from starts that learned potentials proposed, and r²SCAN+rVV10, optB88-vdW and RPBE are single points on those structures. optB88-vdW is close kin to rev-vdW-DF2, so their agreement shows little. RPBE has no dispersion, so it binds large fragments too weakly, to the slab and to each other. A star marks what is adsorbed. Energies are electronic, with no zero-point energy unless they say so. PET-MAD ran with D3 dispersion. The slab is Nb27Si60, with its lowest 45 atoms held, in a cell of 1.53 nm² by 27.5 Å, with a dipole correction. Its k-mesh is 2×2 shifted for structures and 3×3 shifted for energies, which are extrapolated from a Gaussian smearing of 0.2 eV. Each energy had a search for lower electronic states. rev-vdW-DF2's also tested for a magnet, and the other methods have spin only where it found one. In a bond or a structure the slab's atoms are marked (s) and the layer's (l), and z is from the slab's highest atom under the layer alone. Atoms count as bonded within 1.22 times the sum of their covalent radii plus 0.1 Å, and hollows of different stacking aren't told apart. Wavenumbers are with the slab held still, so by the reduced mass the stretch of a bond to one of its atoms is too low, by up to about half where that atom is much the lighter. The layer is held still too, so the stretch of a heavy atom's bond to one of its light atoms can be several times too low. The layer serves as the surface. Its atoms stay near their places in the lowest arrangement found in which all touch the slab, and none of the slab's moves by over about 1.8 Å. Each energy is taken against that layer alone. Whatever the equation names is added to the whole layer. Whether such a layer would form, or last at a process's temperature, isn't tested here. Each reactant and product is at its lowest found, in a cell of its own with the whole layer.", "the_layer_alone_in_rev-vdW-DF2": {"copies_by_their_bonds": {"Nb to 1 Si": 9, "Nb to 1 Nb and 2 Si": 4, "Nb to 2 Nb and 5 Si": 3, "Nb to 1 Nb and 3 Si": 3, "Nb to 3 Nb and 4 Si": 3, "Nb to 2 Nb and 3 Si": 2, "Nb to 1 Nb and 1 Si": 1, "Nb to 2 Nb and 4 Si": 1}, "contacts_of_bonding_length_between_copies": {"Nb–Nb": 82}, "it_rebuilds_the_face": "It moves atoms of the slab by up to about 1.8 Å."}, "search": "The learned potential PET-MAD began 18 scans and 40 guesses with the bonds half made, and refined the lowest. DFT tried 4 of its lowest paths, and a lower one may exist. Moves between sites are taken to be faster than the step.", "known_errors": ["Against 15 barriers of small molecules on Ru, Rh, Ir and NiAl, derived from measurements (three are those of functionals that match molecular beams, one of them RPBE), the mean absolute error was 0.41 eV (46% of the mean size) in rev-vdW-DF2, 0.50 (55%) in r²SCAN+rVV10, 0.35 (39%) in optB88-vdW and 0.16 (18%) in RPBE. On average rev-vdW-DF2 put the 7 from the gas 0.56 eV (77%) too low, the 5 splittings on the surface 0.29 eV (31%) too low and the 3 recombinations 0.28 eV (22%) too high. In rev-vdW-DF2, 29 differences between them of over 0.2 eV (0.87 on average) were 58% off, and 86% had the right sign. So rev-vdW-DF2 missed our pass mark (0.2 eV and 25%, with differences under 50% off and 85% right in sign). RPBE met it. Trends between faces are barely tested. No measured case had a halogen, a precursor or a large ligand, or was on Mo or a silicide.", "In all 26 whole reactions that were checked against tabulated enthalpies (of metal halides, carbonyls and RuO₄), all four methods put the way from the gaseous precursor to the film too far uphill, by a mean 1.6 to 1.9 eV a molecule (47% to 57% of the mean size). Their spread doesn't show this error, and how it's shared among the steps is unknown.", "That check is of clean faces. Among spectators only two values were checked, water's binding among O on Ru and CO's barrier to burning among O on Rh (with 0.44 of a layer, against the measured 0.5), and the mean absolute error was 0.18 eV (20% of the mean size) in rev-vdW-DF2, 0.33 (37%) in r²SCAN+rVV10, 0.18 (21%) in optB88-vdW and 0.27 (30%) in RPBE. These are too few for a pass.", "A lower arrangement may exist. A fragment that is no step's reactant has seldom had such a start.", "Of 161 random states and tops on covered faces, a search twice as long from another seed found one lower by over 0.1 eV for 29 (18%), by 1.12 eV at most, and only a higher one for 25. It found one for 1 of the 2 that had none.", "In 14 random cases with no spin in the narrower cells, VASP's r²SCAN+rVV10 gave the saddles' heights over their two ends within 0.008 eV of this program's on average (1.0% of their mean size), and 0.04 eV at worst."], "outcome": "On the lowest proposed path DFT couldn't converge this step's saddle, so the barrier is only an estimate, which may be too high or too low. The top is no stationary point: DFT relaxed it with its reacting coordinates held where PET-MAD's path was highest, and with springs on any other bond within the adsorbate that was about to part. ", "in_rev-vdW-DF2": {"apart": {"Nb(CH3)3Cl2*": "Nb to 4 Nb; C to 1 Nb (×2); H to 1 Nb (×3); Cl to 1 Nb; Cl to 2 Nb", "Cl*": "Cl to 2 Nb"}, "at_the_top": {"bonds_to_the_slab_Å": {"Nb1–Nb(l)": [2.74, 2.82, 3.08, 3.1, 3.12, 3.13], "C2–Nb(l)": [2.38, 2.5], "C10–Nb(l)": [2.44, 2.47], "H12–Nb(l)": [2.27], "H13–Nb(l)": [2.16], "Cl14–Nb(l)": [2.58, 2.61, 2.63], "Cl15–Nb(l)": [2.58, 2.67, 2.67]}, "own_bonds_Å": {"Nb1–C2": 2.4, "Nb1–H3": 2.27, "Nb1–C6": 2.27, "Nb1–C10": 2.32, "C10–H13": 1.14, "Nb1–Cl14": 2.98, "Nb1–Cl15": 2.71}, "bader_charge_e": -1.94, "bader_charges_e": {"Nb1": 1.14, "C2": -0.58, "C6": -0.42, "C10": -0.6, "Cl14": -0.68, "Cl15": -0.69}, "work_function_eV": {"the_layer_alone": 4.16, "with_it": 3.97}, "wavenumbers_cm-1": "85 92 102 106 142 146 157 166 171 177 236 240 264 284 288 325 365 377 407 422 443 448 482 528 537 600 688 1128 1196 1232 1284 1321 1340 1344 1384 1385 2469 2629 2740 2818 2846 2864 2898 2966 2984", "structure_Å": "Nb1 0.00 0.00 3.02; C2 0.04 -2.21 3.96; H3 -0.25 -1.46 4.74; H4 0.96 -2.70 4.36; H5 -0.75 -2.99 4.03; C6 -0.97 0.83 4.90; H7 -1.71 1.55 4.51; H8 -0.29 1.39 5.55; H9 -1.51 0.10 5.52; C10 2.16 -0.07 3.86; H11 1.57 0.23 4.75; H12 2.72 -1.00 4.19; H13 2.99 0.71 3.84; Cl14 -2.78 -1.06 2.84; Cl15 0.82 2.58 2.90; Nb(l) -1.99 0.09 0.60; Nb(l) -0.76 -2.29 1.72; Nb(l) 2.64 1.01 1.73; Nb(l) 1.89 -1.97 2.31; Nb(l) 0.93 -0.21 0.09; Nb(l) -0.80 2.17 0.93; Nb(l) -3.78 -1.74 0.56; Nb(l) 1.34 3.43 0.41"}}, "notes": ["Where a top lies below the reactants or the products, the barrier is only the rise to the higher of those."], "doubts": ["Some of these results are doubtful; see the notes after them."], "notes_on_the_results": {"doubts": ["Nb(CH3)3Cl2* moves distant atoms of the slab or the layer by up to 1.4 Å, so its energy may include a change of the face itself.", "In rev-vdW-DF2 4 of 5 starts of Nb(CH3)3Cl2* didn't stay as they were. The lowest of those became Nb(CH3)2Cl2* + CH3*, 0.76 eV below the given state, which may be short-lived.", "On PET-MAD 69 of 112 starts of Nb(CH3)3Cl2* broke up, so it may split as it lands. Its state is only the lowest that stayed whole.", "Cl* moves distant atoms of the slab or the layer by up to 1.36 Å, so its energy may include a change of the face itself.", "In rev-vdW-DF2 3 of 5 starts of Cl* didn't stay as they were. The lowest of those moved an atom of the surface by 1.6 Å, 0.02 eV below the given state, which may be short-lived.", "The top moves an atom of the slab or the layer by 1.73 Å, so it doesn't simply lie on the face as that was cut.", "The layer itself may not last. In rev-vdW-DF2 a structure of it in which one of the slab's atoms left its site lay 1.15 eV lower, and was set aside."]}, "run_times": ["a search for a fragment's layers with the learned potential PET-MAD (117 atoms): 2,998 s on 16 vCPUs (AMD EPYC).", "anneals by molecular dynamics, and relaxations with a learned potential, and not DFT (113 atoms): 100 s on one shared H100.", "relaxations with a learned potential, and not DFT (113 atoms): 2 s on one shared H100.", "rev-vdW-DF2 relaxation of a slab in our DFT code, 5 runs (113 atoms): 235 to 386 s each on 16 vCPUs (AMD EPYC, Intel Xeon).", "rev-vdW-DF2 single point on a slab in our DFT code, with a search for lower electronic states, 6 runs (113 to 128 atoms): 32 to 1,361 s each on 16 vCPUs (AMD EPYC, Intel Xeon).", "a search for a fragment's poses with the learned potential PET-MAD (128 atoms): 2,600 s on 16 vCPUs (Intel Xeon).", "a search for a step's saddles with the learned potential PET-MAD, 2 runs (128 atoms): 1,072 to 1,671 s each on 16 vCPUs (Intel Xeon).", "rev-vdW-DF2 search for a saddle and its ends in our DFT code, with the learned potential PET-MAD choosing the steps (128 atoms): 3,354 s on 16 vCPUs (Intel Xeon).", "r²SCAN+rVV10 single point on a slab in our DFT code, with a search for lower electronic states, 3 runs (113 to 128 atoms): 173 to 691 s each on 16 vCPUs (AMD EPYC, Intel Xeon).", "optB88-vdW single point on a slab in our DFT code, with a search for lower electronic states, 3 runs (113 to 128 atoms): 126 to 230 s each on 16 vCPUs (Intel Xeon).", "RPBE single point on a slab in our DFT code, with a search for lower electronic states, 3 runs (113 to 128 atoms): 91 to 222 s each on 16 vCPUs (Intel Xeon).", "rev-vdW-DF2 force constants of an adsorbate by finite differences in our DFT code, 3 runs (128 atoms): 1,004 to 1,802 s each on 16 vCPUs (Intel Xeon)."]}